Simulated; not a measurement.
{"property": "binding energies and charge levels of a defect pair", "host": "wurtzite GaN", "formula": "GaN", "space_group": "P6_3mc", "defect": "an interstitial H next to an interstitial H", "symbol": "H_i–H_i", "method": "The defects' values and the gaps are calculated by DFT, and not measured. The main ones are the hybrid HSE06's, with r²SCAN's beside them where those were obtained. The program is the DFT code, a plane-wave PAW code, at 420 eV, with one mean-value k-point in each supercell. In every functional the cell is held at r²SCAN's lattice, and the host's sites and the distances between them are r²SCAN's. At each charge r²SCAN relaxed many starts in the small cell (sites, bonds made or broken, spins and random moves), and the best of those in the main cell. HSE06 then relaxed the best few at the charges that might be stable, with further starts where a carrier might settle on one atom. Charged cells have Kumagai and Oba's correction (Phys. Rev. B 89, 195205), by our own code, with the static permittivity. Band edges are the perfect crystal's in the same functional, a hybrid's from a coarse mesh plus r²SCAN's change to a fine one, and they aren't shifted to the measured gap. As a check of the size, r²SCAN's lowest structures were relaxed again in the large cell. There is no spin–orbit coupling, dispersion term or vibrational energy. Each run's spin is collinear and fixed. Open shells with no net spin were tried only on dangling bonds in a covalent crystal, or where some moments had turned over by themselves. Holes on separate anions were mostly tried only with parallel spins, so their net spin is undecided.", "known_error": "Against 60 measured levels of pairs, most of them in Si and none a deep one in an oxide, this method's HSE06 missed by 0.09 eV on average and by at most 0.42, so close levels or spins may be in the wrong order, and 14 of the 60 came out metastable or at or beyond a band's edge. Against 18 measured binding energies HSE06 missed by 0.21 eV on average and by at most 0.74, nearly always binding too strongly. Other functionals' values weren't checked against measurements. Levels in wide-gap oxides and nitrides are probably less sure, since they move with the share of exact exchange. The large cell moved about 95% of r²SCAN's levels and bindings by 0.09 eV or less, though it tends to move a layered host's further. Searching 61 defects again, with three times the random moves, found a lower state in HSE06 for 5 of them, by 0.2 to 0.5 eV, and at 7 of 183 stable charges.", "definitions": "The two parts are nearest neighbours of their kinds of site, and an interstitial lies beside its partner or on an atom beside it. A binding energy is the separate parts' energy less the pair's, so it's positive where they attract. At a fixed charge the parts share it in the cheapest way that their counted states allow, which may leave a hole (h⁺) or an electron (e⁻) to the crystal. At a given Fermi level each has its own stable charge, and electrons come and go at that level. A neutral defect is the lowest of its neutral state and its charged ones with their carriers given to the crystal, at the band's edge or self-trapped. Each charge has the lowest sites, shape and spin that were found for it, so a level may join states on unlike sites. Levels are thermodynamic. Stable charges, structures and unlabelled values are HSE06's. A level at or just beyond an edge is of a localised state, and may lie inside the real gap, above all where HSE06's is too narrow. Another functional's values are for the same charges, from its own valence band, and may lie outside its own gap. They're left out where no such state was obtained in it, or its lowest isn't counted. A state isn't counted if a carrier has over 30% of its weight spread on the far half of the atoms, so shallow, hydrogen-like levels are missing, and such a donor or acceptor shows as charged across the gap. Nor is one in which the host breaks down at an extreme charge, by joining its anions with more holes than the parts bring or by further atoms leaving their sites, though most that have a milder charge's shape do count, as do most pairs with v_O at +2. Such states weren't searched in full. A state's energy is its cell's less the perfect cell's, with its electrons exchanged at the valence band's top and no reservoir for its atoms. Its nearest atoms are in Å from its middle. An atom's moment is the spin in its share of the cell, which can be a neighbour's dangling bond's. A small v is a vacancy.", "notes_with_values_in_HSE06_unless_they_name_another_method": [], "band_gap_eV": {"HSE06": 3.2, "r2SCAN": 2.35}, "binding_energies": {"at_fixed_charge": [{"reaction": "H_i(+1) + H_i(+1) → H_i–H_i(+2)", "binding_eV": {"HSE06": -0.28, "r2SCAN": -0.29, "r2SCAN_in_the_large_cell": -0.25}}, {"reaction": "H_i(-1) + H_i(+1) → H_i–H_i(0)", "binding_eV": {"HSE06": 1.77, "r2SCAN": 1.77, "r2SCAN_in_the_large_cell": 1.79}}], "by_fermi_level_in_HSE06": [{"fermi_level": "the valence band's top", "reaction": "H_i(+1) + H_i(+1) → H_i–H_i(+2)", "binding_eV": {"HSE06": -0.28}}, {"fermi_level": "mid-gap", "reaction": "H_i(+1) + H_i(+1) → H_i–H_i(+2)", "binding_eV": {"HSE06": -0.28}}, {"fermi_level": "the conduction band's bottom", "reaction": "H_i(-1) + H_i(-1) → H_i–H_i(0) + 2 e⁻", "binding_eV": {"HSE06": 1.04}}], "between_neutral_defects_in_HSE06": {"binding_eV": {"HSE06": 2.51}, "with_their_carriers_in_the_crystal": ["H_i(+1)"]}}, "stable_charges_in_HSE06": [2, 0], "charge_transition_levels": [{"transition": "(+2/0)", "above_valence_band_eV": {"HSE06": 1.81, "r2SCAN": 1.19, "r2SCAN_in_the_large_cell": 1.2}, "below_conduction_band_in_HSE06_eV": 1.39}], "parts_alone": {"H_i": {"stable_charges_in_HSE06": [1, -1], "charge_transition_levels": [{"transition": "(+1/-1)", "above_valence_band_eV": {"HSE06": 2.83, "r2SCAN": 2.22, "r2SCAN_in_the_large_cell": 2.22}, "below_conduction_band_in_HSE06_eV": 0.37}], "levels_of_metastable_charges_between": [{"transition": "(0/-1)", "above_valence_band_eV": {"HSE06": 2.01, "r2SCAN": 1.48}, "below_conduction_band_in_HSE06_eV": 1.18}]}}, "states": [{"method": "HSE06", "charge": 2, "stable_for_fermi_levels_eV": [0.0, 1.81], "net_spin_μB": 0, "structure": "One H lies between the sites, with 1 N at 1.01 Å. One H lies between the sites, with 1 N at 1.02 Å. Those two atoms are 3.64 Å apart. Of the host's other atoms, these have drawn together: Ga–N from 3.23 to 2.25 Å. Of the host's other atoms, these have drawn apart: Ga–N from 1.95 to 3.05 Å and Ga–N from 1.95 to 2.79 Å.", "energy_eV": {"HSE06": -32.783}, "of_which_Kumagai_Oba_correction_eV": 0.69, "nearest_atoms": ["H 1.11 0.64 1.28", "H -1.11 -0.64 -1.28", "N 1.03 0.60 2.29", "N -0.65 -0.37 -0.42", "Ga -0.56 -0.32 -3.21", "Ga 0.98 0.57 -0.77", "Ga -0.55 -2.25 0.20", "Ga -2.23 0.65 0.20", "Ga 2.67 -0.35 2.78", "Ga 1.03 2.49 2.78", "Ga -0.60 -0.34 2.77", "N -0.56 -2.20 -3.16", "N -2.19 0.63 -3.17", "N 2.63 -0.34 -0.59", "N 1.01 2.45 -0.59"], "next_state_found": {"method": "HSE06", "higher_by_eV": {"HSE06": 0.12}, "net_spin_μB": 0, "structure": "One H lies between the sites, with 1 N at 1.01 Å. One H lies between the sites, with 1 N at 1.02 Å. Those two atoms are 1.80 Å apart. Of the host's other atoms, these have drawn together: Ga–Ga from 3.18 to 2.65 Å, Ga–N from 3.23 to 2.15 Å and Ga–Ga from 3.18 to 2.65 Å. Of the host's other atoms, these have drawn apart: Ga–N from 1.95 to 3.10 Å."}}, {"method": "HSE06", "charge": 0, "stable_for_fermi_levels_eV": [1.81, 3.2], "net_spin_μB": 0, "structure": "One H lies between the sites, with 1 H at 0.73 Å, 3 Ga at 1.94 Å and 3 N at 2.15 to 2.16 Å. One H lies between the sites, with 1 H at 0.73 Å, 3 N at 2.04 Å and 6 Ga at 2.23 to 2.34 Å. Those two atoms are 0.73 Å apart.", "energy_eV": {"HSE06": -29.171}, "of_which_Kumagai_Oba_correction_eV": 0, "nearest_atoms": ["H 0.00 0.00 -0.37", "H 0.00 0.00 0.37", "Ga 0.00 -1.89 -0.82", "Ga -1.63 0.94 -0.82", "Ga 1.64 0.94 -0.82", "N 1.63 0.94 1.17", "N 0.00 -1.88 1.17", "N -1.63 0.94 1.17", "N 0.00 1.86 -1.46", "N 1.61 -0.93 -1.46", "N -1.61 -0.93 -1.46", "Ga 0.00 1.85 1.79", "Ga 1.61 -0.93 1.79", "Ga -1.61 -0.93 1.79"]}], "search": {"charges_tried": [-2, -1, 0, 1, 2, 3, 4], "r2SCAN_relaxations_in_the_small_cell": 384, "r2SCAN_relaxations_in_the_main_cell": 32, "HSE06_relaxations": 5}, "host_crystal": {"lattice": "relaxed in r²SCAN", "primitive_cell_Å": ["3.1830 0.0000 0.0000", "-1.5915 2.7566 0.0000", "0.0000 0.0000 5.1833"], "atoms_Å": ["Ga 0.0000 1.8377 0.0001", "Ga 1.5915 0.9189 2.5917", "N 0.0000 1.8377 1.9530", "N 1.5915 0.9189 4.5447"], "static_permittivity_in_r2SCAN_xx_yy_zz": [9.6, 9.6, 10.6], "supercells": {"small": {"atoms": 72, "nearest_image_Å": 9.9}, "main": {"atoms": 156, "nearest_image_Å": 12.6, "matrix": [[3, -1, 1], [-2, -3, 2], [1, -2, -2]], "k_point": [0.23, 0.27, 0.25]}, "large": {"atoms": 312, "nearest_image_Å": 16.4}}}, "run_times": ["search of many r²SCAN relaxations, four at a time, in the small cell, 9 runs (73 to 74 atoms): 631 to 1,285 s each on 16 vCPUs (AMD EPYC, Intel Xeon).", "r²SCAN relaxation, in the main cell, 33 runs: 49 to 278 s each on 8 vCPUs (AMD EPYC, Intel Xeon).", "HSE06 band edges, in the primitive cell (4 atoms): 11 s on 32 vCPUs (AMD EPYC).", "r²SCAN band edges, in the primitive cell, 2 runs (4 atoms): 6 to 9 s each on 32 vCPUs (AMD EPYC).", "HSE06 relaxation, in the main cell, 6 runs: 6 to 7 s each on one H100.", "r²SCAN relaxation, in the large cell: 58 s on 32 vCPUs (AMD EPYC).", "r²SCAN relaxation, in the large cell, 2 runs: 5 to 6 s each on one H100."]}